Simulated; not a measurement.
{"compound": "Al(C4H10O)Cl3", "formula": "C4H10AlCl3O", "g_per_mol": 207.5, "ligands_with_charges_guessed_from_their_bond_lengths": {"C4H10O": "CCOCC, bound by 1 O", "Cl": "[Cl-], bound by 1 Cl"}, "crystal": "The start is a measured structure (at 100 K, Hubener et al., 2003, doi:10.1107/S1600536803018403; COD 2202575). As it's used here, it's in P2_1/c and is made of molecules, with 4 C4H10AlCl3O in a primitive cell.", "method": "Plane-wave PAW DFT in VASP 6.6.1, at 520 eV, without spin–orbit coupling. rev-vdW-DF2 relaxed the crystal, with its cell and in its starting symmetry unless a mode at Γ proved clearly unstable, and the free molecule. r²SCAN-D4, r²SCAN+rVV10 and, in all but the dearest crystals, PBE0-D4 are single points on those structures. The compound is taken to stay this crystal and to evaporate whole: melting, other crystal forms, the loss of a ligand and decomposition weren't calculated, so a value doesn't show that it can be sublimed. Each molecule is in a cube that keeps it over 9 Å from its images, with a dipole correction. The crystal's k-mesh is 3×2×2 for its energies, in a primitive cell of 6.9×11.1×12.4 Å. PBE0's exact exchange is cut off at 7 Å in both phases. No larger or smaller molecule was tried in the vapour. Every method shares rev-vdW-DF2's harmonic vibrations. The crystal has no thermal expansion or disorder, which overstates the entropy of sublimation and the pressure. The gas is ideal, with one conformer and any mirror image. Above its melting point the real pressure is the liquid's, which is lower. The vibrations come from finite differences, of 0.015 Å in the gas and 0.015 Å in the crystal, in a cell of 152 atoms at one k-point, with Phonopy and no dipole–dipole correction. Imaginary modes count as real, and none as under 8 cm⁻¹. By our own approximation, each group that can turn has a weak further spring, so that its entropy tends to a free rotor's and doesn't grow without limit.", "known_errors": ["In a check against measurements, rev-vdW-DF2 met our marks for enthalpies and temperatures, but missed our mark for changes between like compounds. They're mostly halides, carbonyls, cyclopentadienyls and β-diketonates, with no amide or alkoxide. Some vibrations, single points and gases' shapes were redone after its first scores.", "On 69 measured crystals the enthalpy's mean error was 13% in rev-vdW-DF2, 13% in r²SCAN-D4, 19% in r²SCAN+rVV10 and 11% in PBE0-D4, with biases of +8%, +3%, +17% and +3%. Part of that is the measurements', as two of one compound differ by 13% on average, in the 39 that have several. In rev-vdW-DF2 the change between 92 like pairs was off by 14 kJ/mol (81% of its mean size), with the right sign in 40 of the 53 changes of 10 kJ/mol or more.", "On 29, the kelvins at which a measured pressure is reached were off by 8%, 12%, 8% and 12%, in that order of methods, and the pressures by a mean 1.0, 1.6, 1.0 and 1.7 powers of ten. For the 16 metal-organics, hypothetical packings included, log10 of the calculated pressure over the measured one averaged +1.2, +1.9, +0.1 and +2.4, and 9 M(acac)3's entropies of sublimation were 12 to 20% too high, which r²SCAN+rVV10's high enthalpies offset.", "Hypothetical packings were off by 24% in 25 enthalpies and 15% in 6 temperatures, in rev-vdW-DF2. The worst temperature, ZrBr4's, was off by -44%.", "A second DFT program, our DFT code, repeated 44 early crystals' static energies on the same structures. It differed by a mean 1.5% in r²SCAN+rVV10, but was always lower in rev-vdW-DF2: by 4 to 7% for compounds with carbon, and by up to 18% for halides.", "In small crystals, 680 eV (six tested) or finer grids (five) moved the static energies by 0.6% at most. Another 3 Å on the least vacuum and the mesh's least repeat (eleven) moved them by up to 0.3%, or 2% in SbI3. A larger cell for the vibrations moved six crystals' entropies by up to 1.6%, and their lowest optical modes by up to 7%, but in 39 whose first cell had forces of over 0.04 eV/Å it moved the entropy by up to 6%, and in 17 of those a low mode by 10 to 58%. ", "For a random 30 early molecules of over 35 atoms, a longer search of the gas's shapes, from another seed, gained at most 0.6 kJ/mol (0.3% of the static energy). "], "spin": {"net_unpaired_electrons": "0", "about": "No other spin of the crystal's own molecule was calculated."}, "sublimation": [{"change": "Al(C4H10O)Cl3, crystal → Al(C4H10O)Cl3, gas", "static_energy_kJ_per_mol": {"rev-vdW-DF2": 99.0, "r²SCAN-D4": 90.3, "r²SCAN+rVV10": 99.4, "PBE0-D4": 91.1, "range": "9.1 kJ/mol, 10% of their mean size"}, "enthalpy_at_298_K_kJ_per_mol": {"rev-vdW-DF2": 94.9, "r²SCAN-D4": 86.2, "r²SCAN+rVV10": 95.3, "PBE0-D4": 86.9, "range": "9.1 kJ/mol, 10% of their mean size"}, "entropy_at_298_K_and_1_bar_J_per_mol_K": 201, "zero_point_change_kJ_per_mol": -1.6}], "vapour_pressure_over_the_crystal": {"°C": [25, 50, 100, 150], "log10_Pa": {"r²SCAN-D4": [0.4, 1.6, 3.4, 4.8], "r²SCAN+rVV10": [-1.2, 0.1, 3.7], "PBE0-D4": [0.3, 1.5, 3.3, 4.7]}, "K_at_which_it_is_133_Pa_(1_Torr)": {"rev-vdW-DF2": 371, "r²SCAN-D4": 336, "r²SCAN+rVV10": 372, "PBE0-D4": 339, "range": "36 K, 10% of their mean size"}}, "parts_of_the_first_static_energy_kJ_per_mol": {"parting_the_rigid_molecules_in_rev-vdW-DF2": 105.4, "their_relaxing_in_the_gas_in_rev-vdW-DF2": -6.4, "the_D4_term_of_r²SCAN-D4": 39.6, "the_D4_term_of_PBE0-D4": 70.0}, "in_rev-vdW-DF2": {"mean_bonds_Å": {"measured": {"Al–Cl": 2.117, "Al–O": 1.83}, "relaxed_crystal": {"Al–Cl": 2.132, "Al–O": 1.848}, "gas": {"Al–Cl": 2.123, "Al–O": 1.897}}, "crystal": {"density_g_per_cm3": 1.449, "short_contacts_between_molecules_Å": {"Cl···H": 2.78, "Cl···Cl": 3.44, "H···H": 2.3, "Al···C": 4.07}, "lowest_optical_modes_at_Γ_cm-1": "28 30 32 33 36 37 37 42 44 46 48 48", "space_group": "P2_1/c", "hall_symbol": "-P 2ybc", "cell_Å_and_degrees": [6.886, 11.112, 14.068, 90.0, 117.979, 90.0], "fractional_sites": "Cl 0.7769 0.6567 0.7562; Cl 0.9910 0.4688 0.6240; Cl 0.2303 0.4699 0.9105; Al 0.9395 0.4912 0.7605; O 0.7506 0.3704 0.7556; C 0.4483 0.3285 0.5742; C 0.7698 0.2739 0.9180; C 0.6498 0.2787 0.6691; C 0.6645 0.3716 0.8350; H 0.3749 0.2577 0.5125; H 0.4909 0.4050 0.5377; H 0.3230 0.3575 0.5969; H 0.6970 0.2774 0.9728; H 0.9482 0.2880 0.9656; H 0.7390 0.1835 0.8820; H 0.6129 0.2007 0.7060; H 0.7811 0.2541 0.6494; H 0.7030 0.4619 0.8712; H 0.4848 0.3632 0.7883"}, "gas": {"Al(C4H10O)Cl3": {"search": "The learned potential OrbMol-v2 relaxed 24 shaken starts, with any groups turned, and no other isomer tried. DFT relaxed the shape that it has in the crystal's start, and the potential's lowest. They ended within 0.3 kJ/mol.", "ligand_atoms_at_bonding_distance": "Al has 3 Cl and 1 O", "dipole_D": 7.2, "symmetry_within_0.3_Å": {"symmetry_number": 1, "is_chiral": true}, "lowest_modes_cm-1": "32 62 76 88 108 128 141 168 177 206 210 262", "structure_Å": "Cl -1.168 -1.999 0.151; Cl 1.729 -0.712 -1.530; Cl -1.404 1.066 -1.648; Al -0.146 -0.304 -0.625; O 0.334 0.668 0.931; C 1.784 -0.729 2.362; C -0.741 2.741 1.699; C 1.647 0.569 1.597; C -0.745 1.231 1.767; H 2.770 -0.750 2.851; H 1.715 -1.592 1.686; H 1.016 -0.831 3.143; H -1.563 3.130 2.319; H -0.894 3.077 0.665; H 0.197 3.169 2.081; H 1.731 1.454 2.244; H 2.381 0.647 0.786; H -1.675 0.806 1.366; H -0.600 0.842 2.786"}}}, "run_times": ["r²SCAN single point on a molecule, to choose its spin, in VASP (19 atoms): 48 s on 16 vCPUs (AMD EPYC).", "rev-vdW-DF2 relaxation of a crystal and its cell in VASP (76 atoms): 548 s on 16 vCPUs (AMD EPYC).", "rev-vdW-DF2 force constants of a crystal by finite differences in VASP, 2 runs (152 atoms): 4,196 to 4,764 s each on 16 vCPUs (AMD EPYC).", "phonons and free energies from the force constants, in Phonopy (76 atoms): 3 s on 4 vCPUs (AMD EPYC).", "single points on a crystal, up to r²SCAN+rVV10, in VASP (76 atoms): 307 s on 16 vCPUs (Intel Xeon).", "single points on a crystal, up to PBE0, in VASP (76 atoms): 2,757 s on 16 vCPUs (AMD EPYC).", "rev-vdW-DF2 single point on a molecule in its crystal's shape, in VASP (19 atoms): 66 s on 16 vCPUs (AMD EPYC).", "a search of a molecule's shapes, with the learned potential OrbMol-v2 (19 atoms): 27 s on 8 vCPUs (AMD EPYC).", "rev-vdW-DF2 relaxation of a molecule in VASP, 2 runs (19 atoms): 106 to 335 s each on 16 vCPUs (AMD EPYC).", "rev-vdW-DF2 force constants of a molecule by finite differences in VASP, 2 runs (19 atoms): 1,515 to 1,764 s each on 16 vCPUs (AMD EPYC).", "single points on a molecule, up to r²SCAN+rVV10, in VASP (19 atoms): 218 s on 16 vCPUs (Intel Xeon).", "single points on a molecule, up to PBE0, in VASP (19 atoms): 80 s on 16 vCPUs (AMD EPYC)."]}